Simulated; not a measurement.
{"formula": "Pt2Si", "space_group": "I4/mmm", "property": "vacancy", "of": {"defect": "Pt vacancy", "charge": 0}, "method": {"name": "r²SCAN supercell, relaxed in a fixed cell", "program": "dft", "known_error": "In 25 pure metals the vacancy's energy was 0.3 eV from the measured one on average and up to 1.1 eV off; no alloy or metallic compound was checked, and of magnetic compounds only two oxides, whose O vacancies were 0.3 and 0.9 eV too high."}, "notes": ["It is in a supercell of 48 atoms that repeats every 9.9 Å.", "In the compound the chemical potential of Pt is at most its element's, and wherever it is lower, the vacancy costs less by as much.", "The values leave out spin–orbit coupling."], "structure": {"cell": {"a": 3.945, "c": 5.952}, "sites": [["Pt", "4d", 0, 0.5, 0.25], ["Si", "2a", 0, 0, 0]], "relaxed_in": "r²SCAN", "starting_structure": "a measured one from the Crystallography Open Database"}, "values": {"formation_energy_with_its_atom_put_in_its_element_eV": 1.8, "the_same_with_no_atom_moved_eV": 1.97, "element_as": "fcc Pt (space group Fm-3m)", "change_of_net_moment_muB": 0.0}, "ground_state": {"method": "r²SCAN", "program": "dft", "energy_above_hull_meV_per_atom": 0, "magnetic_order": "none"}, "notes_on_the_results": {"notes": ["Relaxing moves the nearest atoms: 4 Si by 0.10 Å inwards on average; 4 Pt by 0.06 Å inwards on average.", "A learned potential (PET-OMat) gave DFT its first guess, and found no other low minimum by pushing the atoms around this vacancy."]}, "run_times": {"this_property": ["The learned potential PET-OMat, relaxations of a supercell with a vacancy (47 atoms, 1 defect position): 31 s on 16 vCPUs (AMD EPYC).", "r²SCAN relaxation in a fixed cell, 2 runs (3×3×3 k-mesh, 4 steps): 79 s (47 atoms) and 3.1 min (48 atoms) on 16 vCPUs (AMD EPYC).", "r²SCAN single point, 4 runs: from 12 s (3 atoms, 3,072 k-points) to 90 s (47 atoms, 192 k-points) on 16 vCPUs (AMD EPYC), summing to 4.7 min.", "r²SCAN single point, 2 runs: 2 s (3 atoms, 432 k-points) and 67 s (47 atoms, 3×3×3 k-mesh) on 4 vCPUs.", "Together these used 2.6 vCPU-hours.", "Its runs, timed or not, include those on the perfect crystal, but not any shared ones behind its element's energy."]}}